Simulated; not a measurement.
{"formula": "ZrPd3", "space_group": "P6_3/mmc", "property": "Raman spectrum", "method": {"name": "harmonic modes at Γ, from force constants by perturbation theory in r²SCAN", "program": "The DFT code, with our own scripts for the modes and their symmetries", "known_error": "In our tests on 8 metals, half of 23 measured Raman lines were met within 2.1%, but three were 13 to 15% off."}, "notes": ["The lines' areas aren't calculated.", "The k-points can move a metal's low modes far: in our tests a denser mesh raised one by half in one metal, and made a large imaginary one real in another."], "caution": "Some of these results are doubtful; see the notes after them.", "values": {"lines_allowed_by_symmetry": 5, "strongest_line_cm-1": null, "strongest_line_percent_of_area": null, "strongest_line_efficiency_1e-9_per_cm_per_sr": null, "total_efficiency_1e-9_per_cm_per_sr": null, "lines": [{"frequency_cm-1": 87, "symmetry": "E2g", "kinetic_energy_and_motion": "Pd 80%, Zr 20%"}, {"frequency_cm-1": 135, "symmetry": "E2g", "kinetic_energy_and_motion": "Zr 57%, Pd 43%"}, {"frequency_cm-1": 148, "symmetry": "E1g", "kinetic_energy_and_motion": "Pd 100%"}, {"frequency_cm-1": 186, "symmetry": "E2g", "kinetic_energy_and_motion": "Pd 77%, Zr 23%"}, {"frequency_cm-1": 205, "symmetry": "A1g", "kinetic_energy_and_motion": "Pd 100%"}], "optical_modes_by_where_symmetry_allows_them": {"Raman": "A1g + E1g + 3E2g", "infrared": "4A2u + 6E1u", "neither Raman nor infrared": "A1u + A2g + 2B1g + 2B1u + 4B2u + 5E2u"}}, "structure": {"cell": {"a": 5.643, "c": 9.282}, "sites": [["Zr", "2a", 0, 0, 0], ["Zr", "2c", "1/3", "2/3", 0.25], ["Pd", "6g", 0.5, 0, 0], ["Pd", "6h", 0.8304, 0.6608, 0.25]], "relaxed_in": "r²SCAN", "starting_structure": "a measured one from the Crystallography Open Database"}, "ground_state": {"method": "r²SCAN", "program": "dft", "energy_above_hull_meV_per_atom": 0, "magnetic_order": "none"}, "notes_on_the_results": {"notes": ["In r²SCAN the crystal has no gap, so any laser would be in resonance.", "A separate calculation of its harmonic spectrum, by frozen waves, found no imaginary mode at its own wavevectors."]}, "run_times": {"this_property": ["r²SCAN DFPT Γ-point phonons with their ground state (16 atoms, 486 k-points): 44 min on 16 vCPUs (AMD EPYC)."]}}